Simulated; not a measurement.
{"formula": "Ba2SrRe2O9", "space_group": "R-3m", "property": "magnetic ground state among collinear orders", "method": {"name": "r²SCAN", "program": "dft", "known_error": "On oxides and halides that come out as metals without a U in our tests, it told rightly whether a magnet has a net moment or is an antiferromagnet in 25 of 44, and gave moments to 32 of 38 that have no magnetic order. Its competing phases and elements may have used any of our builds. Put on one zero, their energies agreed within 0.13 meV per atom in nine of ten, but about one magnetic run in fifty ended in another state."}, "notes": ["The moments are spins alone, and a site's is that within a sphere whose radius is about 0.4 of its atom's shortest bond. That holds only a third to three quarters of a 4d or 5d ion's spin.", "A label such as O2 counts that element's sites, in the structure's order.", "The values with spin–orbit coupling rest on a further run, with no atom moved and the spins started along c. All the others leave it out.", "Without a U, r²SCAN can turn an insulating oxide or halide with moments into a metal.", "The magnetic orders were compared without spin–orbit coupling, which is strong on Re, and can change which is lowest.", "r²SCAN can give a metal moments that are too large, or that the real one lacks, and can choose the wrong order."], "caution": "Some of these results are doubtful; see the notes after them.", "structure": {"cell": {"a": 5.632, "c": 20.808}, "sites": [["Ba", "6c", 0, 0, 0.2106], ["Sr", "3a", 0, 0, 0], ["Re", "6c", 0, 0, 0.3907], ["O", "9e", 0.5, 0, 0], ["O", "18h", 0.1612, 0.8388, 0.5643]], "relaxed_in": "r²SCAN", "starting_structure": "a calculated one, made by putting other elements into a structure from the Materials Project or the Crystallography Open Database and relaxing it with the learned potential PET-OMat"}, "values": {"magnetic_order": "antiferromagnetic", "kind_of_order_is_decided_in_this_method": true, "net_moment_μB_per_formula_unit": 0.0, "site_moments_μB": {"Re": [0.31, -0.31, 0.0], "O2": [0.05, -0.05, 0.0]}, "with_spin_orbit": {"sizes_of_spin_moments_μB": {"Re": {"from": 0.0, "to": 0.2}}}, "without_it_on_the_same_k_points": {"sizes_of_spin_moments_μB": {"Re": {"from": 0.0, "to": 0.3}}}, "list_of_orders": [{"order": "the ground state's order (spins opposed in none of the Re–Re pairs at 4.04 Å and all at 5.64 Å)", "energy_meV_per_magnetic_atom": -12.9}, {"order": "spins opposed in none of the Re–Re pairs at 4.04 Å, all at 4.54 Å and none at 5.64 Å (0.3 μB on Re)", "energy_meV_per_magnetic_atom": -4.2}, {"order": "spins opposed in 1/3 of the Re–Re pairs at 4.04 Å, none at 4.54 Å and 2/3 at 5.64 Å", "energy_meV_per_magnetic_atom": -2.1}, {"order": "parallel spins (0.4 μB on Re)", "energy_meV_per_magnetic_atom": 0}]}, "ground_state": {"method": "r²SCAN", "program": "dft", "energy_above_hull_meV_per_atom": 0}, "notes_on_the_results": {"notes": ["By their coarse meshes of k-points, the list's energies can be several meV off.", "Spins are parallel out to 4.03 Å, and opposed in all of the Re–Re pairs at 5.63 Å and in 2/3 at 6.93 Å. The pairs that O bridges at over 140° are Re–O–Re at 4.03 Å (180°), all parallel.", "This is the lowest state found from ten collinear starts. The list's distances and energies, per magnetic atom, are from rougher runs with fewer k-points, on the structure relaxed from parallel spins. With the two compared states relaxed and with the full k-points, this state lies 6.5 meV per magnetic atom below parallel spins. The list leaves out further states, from +21 up. The atoms that count as magnetic here are half of the Re.", "In its magnetic order, a distortion strains the crystal by up to 0.3% and shifts atoms by up to 0.02 Å, which is averaged out in the structure that is given."]}}